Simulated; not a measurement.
{"formula": "V4Zn5", "space_group": "I4/mmm", "property": "surface energy and work function", "of": {"face": "(1 1 0)", "terminations": ["V2Zn, with V2Zn at 1.96 Å beneath it as cut", "3 Zn, with V2Zn at 2.10 Å beneath it as cut"]}, "method": {"name": "r²SCAN on a slab", "program": "dft", "known_error": "In our r²SCAN tests on four faces of Fe and Ni, work functions were 0.25 to 1.0 eV too low, and Fe's mean surface energy matched measurement; other magnets' are untested."}, "notes": ["Those differ slightly, which adds to the error of any difference between the runs, and can by itself fail a check.", "The slab was started in the crystal's magnetic order, and no other was tried at the face.", "The surface stress is rough: in our test on one face of a metal, it went from 0.8 to 1.9 N/m with the mesh and the thickness.", "The moments are sizes, for each element's outermost atoms, however deep those lie. Each is within a sphere whose radius is about 0.4 of its atom's shortest bond, so a change in that bond at the face changes the value by that alone.", "The cut breaks 40.0 V–Zn (2.66 to 2.99 Å) and 20.0 Zn–Zn (2.65 to 2.96 Å) bonds per nm², for the two new faces together.", "The slab's two sides differ, so its energy and stress are their means, and any pair of numbers is in the order of the terminations.", "The slab is bare and stoichiometric. A learned potential (PET-OMat) chose its cut and starting positions, from which r²SCAN relaxed it, with its middle held. A reconstruction may have been missed, and no other thickness was tried."], "caution": "The crystal's structure or ground state is in some doubt; see the notes after the results.", "structure": {"cell": {"a": 8.727, "c": 3.244}, "sites": [["V", "8i", 0.3421, 0, 0], ["Zn", "2a", 0, 0, 0], ["Zn", "8h", 0.3304, 0.3304, 0]], "relaxed_in": "r²SCAN", "starting_structure": "a calculated one from the Materials Project", "slab": {"atoms": 18, "thickness_A": 12.3, "surface_cell": {"a": 3.24, "b": 6.38, "gamma": 75.3}}}, "values": {"mean_surface_energy_J_per_m2": 1.66, "work_function_eV": [4.33, 4.36], "mean_tensile_surface_stress_averaged_over_directions_N_per_m": 0.7, "outer_atoms_move_out_from_slab_middle_A": [{"Zn": -0.06, "V": 0.0}, {"Zn": -0.07}], "moment_within_spheres_of_topmost_atoms_μB": [{"V": 1.53}, {"V": 0.72}], "their_moment_within_spheres_in_the_crystal_μB": [{"V": 0.83}, {"V": 0.83}]}, "ground_state": {"method": "r²SCAN", "program": "dft", "energy_above_hull_meV_per_atom": 39, "magnetic_order": "antiferromagnetic"}, "notes_on_the_results": {"notes": ["Another cut of this face gives 1.79 J/m².", "The remaining notes are on the crystal's structure and ground state.", "DFT often gives a metal weak moments that the real one lacks, so this one's may not be real."]}, "run_times": {"this_property": ["The learned potential PET-OMat, first guess at the structure, which DFT may not use (9 atoms): 9 s on 4 vCPUs (AMD EPYC).", "The learned potential PET-OMat, screening and relaxations of candidate slabs, 3 runs (at most 96 atoms): from 42 s (1 face) to 1.9 min (12 faces) on 16 vCPUs (Intel Xeon), summing to 3.3 min.", "r²SCAN relaxation in a fixed cell (18 atoms, 72 k-points, spin-polarised, cell with vacuum, 5 steps): 10 min on 16 vCPUs (AMD EPYC).", "r²SCAN single point, 10 runs (spin-polarised): from 48 s (9 atoms, 1,782 k-points) to 4.9 min (72 atoms, 42 k-points, cell with vacuum) on 16 vCPUs, summing to 22 min.", "r²SCAN relaxation in a fixed cell, 4 runs (spin-polarised, cell with vacuum): from 74 s (27 atoms, 60 k-points, 5 steps) to 6.1 min (72 atoms, 20 k-points, 9 steps) on 16 vCPUs (AMD EPYC), summing to 12 min.", "Together these used 13 vCPU-hours.", "These runs were for 5 cuts of its faces together."]}}